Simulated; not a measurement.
{"title": "The residual resistivity of amorphous Ru60Al15N25", "composition, at.%": {"Ru": 60.0, "Al": 15.0, "N": 25.0}, "series": ["The residual resistivity of amorphous Ru–Al–N with Ru:Al about 4:1", "The residual resistivity of amorphous Ru–Al–N with about 25 at.% N"], "method": "The Kubo–Greenwood formula, summed by our own script on the levels and velocities of plane-wave PAW DFT in VASP 6.6.1, in r²SCAN, PBEsol and LDA, all on structures that PBEsol relaxed at 520 eV on 2×2×2 k-points. Each method has one self-consistent run on each cell, on 8 other inequivalent k-points, at 400 eV, with a Gaussian smearing of 0.1 eV and the PBE PAW datasets N, Al and Ru. The runs have no spin, and no moments were tried. A periodic cell conducts perfectly by itself, so each one's conductivity, as a mean over directions, was summed with an added scattering rate η of 0.1 to 0.5 eV (a Lorentzian's half width), and fitted to 1/(ρ + aη) + cη. The result is the cells' mean ρ, and the extrapolation is our own. The atoms are at rest, so it leaves out phonons, as well as grain boundaries, surfaces, spin–orbit coupling and localisation beyond the cell.", "structures found by": "Three glasses of 140 atoms in a cube were quenched on the learned potential PET-MAD-XS, which has no spin, with every mass set to 40 u. Each random packing was held at 4200 K for 4 ps, cooled to 1260 K at a fixed volume, in 20 ps, and then further at zero pressure. The learned potential PET-MAD relaxed its atoms, and PBEsol then relaxed those and its volume. That is a far faster quench than any real one, and a deposited film may be less dense, differently ordered, partly crystalline or of several phases.", "our tests": "We haven't tested the size of the glass's cell, or the speed of its quench.", "lab check": "This method missed its lab check on glasses. r²SCAN (or PBEsol, for one with moments) was off by a factor of 1.5 on average, where our limit for passing is 1.35, against the measured resistivities of 14 amorphous alloys of transition metals with Si, Al or N. It was too low for 12 of them, and sevenfold too low for the richest in Si. It also put two of Ti with Si in the wrong order, among three pairs that differ only in composition. All were of two elements, only one had N, and none had Cu, Ru, Rh, Ir, B, C, O or two transition metals.", "doubts": ["Some of these results are doubtful; see the notes after them."], "results": {"r²SCAN": {"the residual resistivity, in µΩ·cm": 170, "the same from each cell alone, µΩ·cm": [157, 182, 171], "the same from η of 0.2 to 0.6 eV, µΩ·cm": 167, "states at the Fermi level, per eV and atom": 0.66}, "PBEsol": {"the residual resistivity, in µΩ·cm": 163, "the same from each cell alone, µΩ·cm": [150, 174, 164], "the same from η of 0.2 to 0.6 eV, µΩ·cm": 160, "states at the Fermi level, per eV and atom": 0.71}, "LDA": {"the residual resistivity, in µΩ·cm": 162, "the same from each cell alone, µΩ·cm": [149, 173, 163], "the same from η of 0.2 to 0.6 eV, µΩ·cm": 159, "states at the Fermi level, per eV and atom": 0.72}}, "the methods' range, as % of their mean": 5, "each element's rough share of the states at the Fermi level within the atoms' spheres, in r²SCAN, %": {"Ru": 95, "Al": 0, "N": 4}, "the relaxed cells, in PBEsol": {"density, g/cm³": 9.18, "shortest and typical distance from an atom of the first element to the nearest of the second, Å": {"Al–Al": [2.55, 2.84], "Al–N": [1.79, 1.91], "Al–Ru": [2.37, 2.54], "N–N": [2.43, 2.72], "N–Ru": [1.83, 1.96], "Ru–Ru": [2.37, 2.56]}}, "the first cell": {"vectors, Å": [[11.978, 0.0, 0.0], [0.0, 11.978, 0.0], [0.0, 0.0, 11.978]], "atoms, Å": [["N", 10.94, 7.44, 3.3], ["N", 6.68, 6.44, 1.41], ["N", 8.39, 8.19, 11.41], ["N", 9.07, 5.87, 10.17], ["N", 5.9, 9.07, 0.57], ["N", 9.66, 6.14, 1.36], ["N", 0.03, 9.87, 2.23], ["N", 8.86, 10.95, 4.74], ["N", 11.77, 8.28, 0.04], ["N", 2.49, 3.98, 2.28], ["N", 0.54, 5.94, 1.78], ["N", 11.81, 3.99, 11.86], ["N", 0.87, 8.95, 4.77], ["N", 9.37, 9.98, 1.27], ["N", 2.28, 10.82, 4.13], ["N", 5.4, 5.17, 9.64], ["N", 4.52, 7.06, 11.47], ["N", 6.13, 11.94, 11.82], ["N", 3.17, 7.35, 6.62], ["N", 9.54, 5.32, 4.48], ["N", 8.14, 1.12, 6.13], ["N", 8.05, 8.17, 3.23], ["N", 4.53, 9.16, 4.41], ["N", 6.7, 6.9, 4.98], ["N", 0.99, 9.85, 9.2], ["N", 8.99, 0.94, 11.38], ["N", 7.68, 3.3, 2.08], ["N", 10.02, 1.52, 8.16], ["N", 3.82, 10.46, 6.45], ["N", 6.04, 9.85, 10.04], ["N", 10.78, 3.39, 2.49], ["N", 8.97, 9.58, 8.99], ["N", 0.59, 6.61, 5.63], ["N", 11.1, 1.2, 1.1], ["N", 3.5, 3.34, 10.13], ["Al", 5.78, 0.23, 7.98], ["Al", 9.34, 7.76, 6.92], ["Al", 9.25, 6.67, 3.17], ["Al", 4.7, 0.61, 3.14], ["Al", 7.39, 0.59, 2.84], ["Al", 7.17, 0.67, 10.43], ["Al", 11.19, 7.3, 1.47], ["Al", 2.19, 8.81, 7.91], ["Al", 11.24, 9.13, 3.81], ["Al", 3.0, 7.68, 10.37], ["Al", 8.26, 6.48, 0.22], ["Al", 10.92, 4.77, 1.31], ["Al", 2.1, 7.09, 1.61], ["Al", 11.76, 4.43, 8.43], ["Al", 5.83, 7.14, 10.06], ["Al", 0.1, 6.0, 3.74], ["Al", 7.28, 9.68, 11.46], ["Al", 2.45, 6.4, 4.95], ["Al", 3.43, 10.1, 2.73], ["Al", 10.57, 0.24, 6.8], ["Al", 2.79, 1.64, 6.98], ["Ru", 2.47, 3.99, 8.59], ["Ru", 0.49, 8.18, 10.25], ["Ru", 10.42, 2.37, 11.58], ["Ru", 1.79, 0.65, 9.78], ["Ru", 5.85, 2.96, 2.87], ["Ru", 1.15, 11.45, 2.53], ["Ru", 0.83, 0.86, 0.16], ["Ru", 5.89, 10.53, 4.03], ["Ru", 10.8, 9.48, 8.62], ["Ru", 5.61, 10.85, 1.4], ["Ru", 10.4, 3.08, 6.86], ["Ru", 4.73, 9.07, 8.82], ["Ru", 8.22, 3.9, 3.87], ["Ru", 6.62, 4.5, 0.95], ["Ru", 0.68, 2.08, 7.94], ["Ru", 5.4, 3.44, 10.86], ["Ru", 2.6, 10.11, 10.42], ["Ru", 2.73, 9.14, 5.35], ["Ru", 9.26, 2.18, 1.96], ["Ru", 8.54, 10.05, 3.07], ["Ru", 1.56, 6.25, 7.43], ["Ru", 8.38, 11.6, 0.75], ["Ru", 5.17, 2.58, 7.03], ["Ru", 4.56, 0.17, 5.8], ["Ru", 3.95, 8.8, 0.67], ["Ru", 6.23, 5.98, 3.3], ["Ru", 7.32, 4.96, 10.25], ["Ru", 11.93, 1.82, 2.82], ["Ru", 0.66, 11.26, 7.81], ["Ru", 9.25, 2.9, 9.26], ["Ru", 4.01, 2.53, 4.69], ["Ru", 8.25, 0.55, 8.12], ["Ru", 4.14, 3.8, 1.13], ["Ru", 7.66, 8.61, 5.15], ["Ru", 7.8, 3.2, 6.7], ["Ru", 8.99, 5.22, 8.22], ["Ru", 3.4, 11.29, 8.14], ["Ru", 3.12, 11.62, 0.5], ["Ru", 4.07, 6.48, 8.18], ["Ru", 4.75, 11.3, 10.42], ["Ru", 9.28, 11.26, 10.14], ["Ru", 2.74, 1.89, 2.17], ["Ru", 0.11, 8.38, 6.46], ["Ru", 3.51, 4.48, 6.34], ["Ru", 0.91, 3.97, 6.27], ["Ru", 6.34, 8.48, 2.33], ["Ru", 6.72, 7.55, 7.55], ["Ru", 5.92, 4.19, 5.22], ["Ru", 6.76, 2.62, 8.97], ["Ru", 3.64, 5.32, 10.76], ["Ru", 10.93, 11.16, 1.16], ["Ru", 7.2, 10.03, 8.5], ["Ru", 0.76, 2.99, 10.46], ["Ru", 11.23, 0.96, 9.65], ["Ru", 4.95, 6.6, 5.76], ["Ru", 1.25, 9.45, 0.75], ["Ru", 1.66, 3.42, 3.98], ["Ru", 6.22, 4.95, 7.8], ["Ru", 2.26, 0.77, 4.47], ["Ru", 10.63, 4.82, 10.49], ["Ru", 3.92, 4.89, 3.55], ["Ru", 2.93, 2.15, 11.6], ["Ru", 7.89, 2.7, 11.6], ["Ru", 9.39, 1.79, 4.8], ["Ru", 1.69, 4.62, 0.55], ["Ru", 10.0, 9.97, 5.95], ["Ru", 8.04, 5.75, 5.78], ["Ru", 0.66, 10.86, 5.3], ["Ru", 6.57, 1.58, 5.02], ["Ru", 11.05, 6.87, 8.64], ["Ru", 0.15, 1.66, 5.44], ["Ru", 5.15, 1.43, 0.75], ["Ru", 1.13, 5.77, 10.08], ["Ru", 10.52, 11.8, 3.99], ["Ru", 10.11, 9.16, 11.61], ["Ru", 10.87, 5.66, 6.22], ["Ru", 4.65, 6.27, 1.28], ["Ru", 0.07, 10.84, 10.65], ["Ru", 8.52, 7.64, 9.47], ["Ru", 10.99, 3.79, 4.4], ["Ru", 4.15, 1.64, 9.32], ["Ru", 5.37, 9.26, 6.25], ["Ru", 7.43, 11.15, 6.07], ["Ru", 3.98, 7.61, 3.37]]}, "notes_on_the_results": {"doubts": ["Its elements have begun to part, on the scale of the whole cell, so the value may depend on the cell's size."]}, "run_times": ["melting and quenching, on the learned potential PET-MAD-XS, 3 runs (140 atoms): 1,037 to 1,086 s each on 4 vCPUs (AMD EPYC).", "relaxations with the learned potential PET-MAD, and not DFT, 3 runs (140 atoms): 22 to 44 s each on 4 vCPUs (Intel Xeon).", "PBEsol relaxation, in VASP, 4 runs (140 atoms): 873 to 3,617 s each on 32 vCPUs (AMD EPYC).", "r²SCAN single point with optical matrix elements, in VASP, 3 runs (140 atoms): 1,220 to 1,637 s each on 32 vCPUs (AMD EPYC, Intel Xeon).", "PBEsol single point with optical matrix elements, in VASP, 3 runs (140 atoms): 655 to 728 s each on 32 vCPUs (AMD EPYC, Intel Xeon).", "LDA single point with optical matrix elements, in VASP, 3 runs (140 atoms): 648 to 926 s each on 32 vCPUs (AMD EPYC)."]}